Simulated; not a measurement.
{"formula": "Rb2SiSe3", "space_group": "C2/m", "property": "spin–orbit splittings at the band edges", "method": {"name": "r²SCAN with spin–orbit coupling", "program": "dft", "known_error": "In our tests on 11 semiconductors with no atom heavier than tellurium, r²SCAN's split-off energies were typically 5% under the measured ones (in Carrier and Wei, arXiv:cond-mat/0403409), while its gaps are usually too narrow, and its spin splittings have had only one test against measurement (Sakano et al., arXiv:1205.3005)."}, "notes": ["The bands, and so the gap, were made self-consistent with spin–orbit coupling, with no atom moved.", "The crystal has an inversion, which with time reversal keeps every level twofold, so no band's spins are split.", "Coordinates of k are in the reciprocal axes of the conventional cell.", "The remaining notes are on the crystal's structure and ground state.", "The gap in r²SCAN+rVV10 is typically 20 to 30% too narrow, by our tests."], "values": {"r²SCAN_gap_without_the_coupling_eV": 2.39, "r²SCAN_gap_with_the_coupling_eV": 2.38, "valence_top_at": "Γ", "conduction_bottom_at": "zone-boundary point k = (1, 0, −0.5)", "valence_spin_splitting_meV": 0, "valence_spin_splitting_coefficient_α_eV_Å": 0, "conduction_spin_splitting_meV": 0, "conduction_spin_splitting_coefficient_α_eV_Å": 0}, "structure": {"cell": {"a": 13.625, "b": 7.073, "c": 9.849, "beta": 124.31}, "sites": [["Rb", "4i", 0.0847, 0, 0.3658], ["Rb", "4i", 0.3043, 0, 0.1824], ["Si", "4i", 0.3832, 0, 0.818], ["Se", "4g", 0, 0.2552, 0], ["Se", "4i", 0.2047, 0, 0.7749], ["Se", "4i", 0.3901, 0, 0.5983]], "relaxed_in": "r²SCAN+rVV10", "starting_structure": "a calculated one, made by putting other elements into a structure from the Materials Project or the Crystallography Open Database and relaxing it with the learned potential PET-OMat"}, "ground_state": {"method": "r²SCAN+rVV10", "program": "dft", "energy_above_hull_meV_per_atom": 0, "magnetic_order": "none"}, "notes_on_the_results": {"notes": ["Without the coupling, neither edge is a threefold level that lies clear of the other bands, so no split-off energy is given."]}, "run_times": {"this_property": ["r²SCAN single point, 2 runs (12 atoms): 15 s (30 k-points) and 34 s (108 k-points) on 4 vCPUs (Intel Xeon).", "r²SCAN single point with band energies (12 atoms, 30 k-points, bands at 73 k-points): 8 s on 16 vCPUs (AMD EPYC).", "r²SCAN single point with band energies (12 atoms, 30 k-points, bands at 33 k-points): 41 s on 4 vCPUs (Intel Xeon).", "r²SCAN+SOC single point with band energies (12 atoms, 30 k-points, with a search for the band edges over many further k-points): 17 s on 16 vCPUs (AMD EPYC).", "Together these used 13 vCPU-minutes."]}}